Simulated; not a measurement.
{"formula": "CoFeRhSe4", "space_group": "P4_122", "property": "altermagnetism and spin splitting", "method": {"name": "r²SCAN", "program": "dft", "known_error": "Its classing of a given order agreed with a second analysis for all 137 antiferromagnets in our tests, and r²SCAN overstated the largest splitting by 40% in the one metal that we set against photoemission (Yang et al., arXiv:2405.12575)."}, "notes": ["The remaining notes are on the crystal's structure and ground state.", "r²SCAN's large moments can open a gap in a chalcogenide or pnictide of Fe, Co or Ni that is really a metal, as FeSe is, though a real gap may also be over twice as wide.", "r²SCAN can choose the wrong magnetic order, or give one to a crystal that really has none."], "structure": {"cell": {"a": 7.232, "c": 10.228}, "sites": [["Co", "4a", 0, 0.2435, 0], ["Fe", "4c", 0.2523, 0.2523, 0.375], ["Rh", "4b", 0.5, 0.2421, 0], ["Se", "8d", 0.0175, 0.2406, 0.7654], ["Se", "8d", 0.2424, 0.4706, 0.992]], "relaxed_in": "r²SCAN", "starting_structure": "a calculated one from the Open Quantum Materials Database"}, "values": {"is_altermagnet": true, "largest_spin_moment_within_a_sphere_μB": 3.12, "wave_type": "d", "mean_splitting_in_the_top_1_eV_of_filled_states_eV": 0.045, "mean_splitting_in_the_bottom_1_eV_of_empty_states_eV": 0.036, "largest_splitting_in_those_filled_states_eV": 0.261, "is_clearly_below_other_sorts_of_order": true, "best_other_order_less_best_altermagnet_meV_per_magnetic_atom": 12}, "ground_state": {"method": "r²SCAN", "program": "dft", "energy_above_hull_meV_per_atom": 41, "magnetic_order": "antiferromagnetic"}, "notes_on_the_results": {"notes": ["In the calculated order, spins are opposed in all of the Fe–Fe pairs at 4.40 Å and in all at 4.46 Å. The real crystal's pattern can be another.", "It is an altermagnet, of d-wave type. No translation or inversion takes one spin's atoms to the other's, but a fourfold screw rotation does. So the two spins' bands are split, with a sign that changes across two surfaces through Γ. Of the orders that were searched, the best that isn't an altermagnet lies 14 meV per Fe higher. That compares the best order of each sort on the structure and k-points of the search's rougher runs, and so leaves out what each gains by relaxing. An order that alternates from cell to cell is no altermagnet. For each of the 5 distinct ways to double the cell, the one that is most like this order was also run, with no atom moved from this order's own relaxed structure. The lowest of those, which alternates across the (100) planes, lies 12 meV per Fe higher. The energy that is given for the best other order counts the lowest of the doubled cells too.", "The splittings leave out spin–orbit coupling, and are between each band and the same band of the other spin at its k-point. A mean splitting is over a mesh of 251 k-points that is skewed to keep off the planes where symmetry allows no splitting. The largest splitting found in the top 1 eV of the filled states is 0.26 eV, between −0.29 and −0.03 eV from the valence top, at a point near k = (0.24, 0.22, 0.46). Bands are paired in order of energy, which understates a splitting where they cross. Here k is in the reciprocal axes of the conventional cell."]}, "run_times": {"this_property": ["r²SCAN single point with band energies (28 atoms, 72 k-points, bands at 125 k-points, spin-polarised): 4.7 min on 16 vCPUs (Intel Xeon).", "r²SCAN single point, 6 runs (spin-polarised): from 71 s (28 atoms, 32 k-points) to 5.8 min (56 atoms, 16 k-points) on 16 vCPUs (Intel Xeon), summing to 19 min.", "Together these used 6.2 vCPU-hours."]}}